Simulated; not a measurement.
{"formula": "Tb3Zn11", "space_group": "Immm", "property": "relaxed structure and formation energy", "method": {"name": "r²SCAN", "program": "our DFT code", "known_error": "On compounds of trivalent lanthanides with 4f in the core in our tests, it missed measured volumes by 1.5% and five formation enthalpies by 0.1 eV per atom on average. Its competing phases and elements may have used one too. Put on one zero, their energies agreed within 0.13 meV per atom in nine of ten, but about one magnetic run in fifty ended in another state."}, "notes": ["A learned potential took the relaxation's first steps, and DFT finished it. No distortion of lower symmetry was looked for, except any that an order of spins or orbitals brings, so the crystal may be unstable against one.", "The hull is built from a list of measured and predicted phases of these elements, in the same method. Most of those were relaxed by a learned potential and then loosely by DFT, which in a few left the potential's cell as it was.", "The states at the Fermi level are averaged over about 0.1 eV.", "A label such as Tb1 counts that element's sites, in the structure's order.", "The formation energy is relative to hcp Tb (taken without spin, though weak 5d moments would lower it by about 20 meV per atom) and hcp Zn.", "Our list of phases has no other structure of this formula, so none was compared.", "Tb is calculated as trivalent, with its 4f electrons held in the core, so their moment and levels are left out. Its PAW file is pslibrary's, regenerated with an added f projector that was set by agreement with VASP.", "Holding 4f in the core leaves false steps in formation energy from one lanthanide to the next. The energy above the hull mostly cancels these steps. A frozen 4f shell overstates the lanthanides' contraction. In our r²SCAN tests against measured cells, insulators' volumes were typically 2% too large with Pr or Nd and 1 to 2% too small with Dy to Tm, against 0.5% too large with Y, La or Lu."], "structure": {"cell": {"a": 4.347, "b": 8.73, "c": 12.862}, "sites": [["Tb", "2a", 0, 0, 0], ["Tb", "4i", 0, 0, 0.2933], ["Zn", "2d", 0.5, 0, 0.5], ["Zn", "4h", 0, 0.1814, 0.5], ["Zn", "8l", 0, 0.2827, 0.1397], ["Zn", "8l", 0, 0.3597, 0.3436]], "relaxed_in": "r²SCAN", "before_relaxation": {"source": "a calculated one from the Materials Project", "space_group": "Immm", "cell": {"a": 4.362, "b": 8.692, "c": 12.893}, "sites": [["Tb", "2a", 0, 0, 0], ["Tb", "4i", 0, 0, 0.2923], ["Zn", "2d", 0.5, 0, 0.5], ["Zn", "4h", 0, 0.1789, 0.5], ["Zn", "8l", 0, 0.2834, 0.1401], ["Zn", "8l", 0, 0.3591, 0.344]]}}, "values": {"formation_energy_eV_per_atom": -0.388, "energy_above_hull_meV_per_atom": 0, "band_gap_eV": 0.0, "states_at_fermi_level_per_eV_per_atom": 0.41, "unenhanced_sommerfeld_coefficient_mJ_per_K2_per_mol_of_atoms": 0.96, "density_g_per_cm3": 8.14, "volume_Å3_per_atom": 17.43, "magnetic_order_without_4f_moments": "none", "dimensions_of_bonding": 3, "is_polar": false, "nearest_neighbours_Å": {"Zn–Zn": 2.45, "Tb–Zn": 3.01}, "neighbours": {"Tb1": "16 Zn (4 at 3.05, 8 at 3.20 and 4 at 3.53 Å) and 2 Tb at 3.77 Å", "Tb2": "16 Zn at 3.01 to 3.43 Å and 1 Tb at 3.77 Å", "Zn1": "8 Zn (4 at 2.61 and 4 at 2.69 Å) and 4 Tb at 3.43 Å", "Zn2": "9 Zn at 2.54 to 3.17 Å and 4 Tb (2 at 3.09 and 2 at 3.53 Å)", "Zn3": "6 Zn at 2.51 to 2.84 Å and 4 Tb (2 at 3.01, 1 at 3.05 and 1 at 3.16 Å)", "Zn4": "5 Zn at 2.45 to 2.71 Å and 5 Tb (2 at 3.05, 2 at 3.20 and 1 at 3.21 Å)"}, "lowest_mixture_of_other_formulas": [{"formula": "TbZn3", "space_group": "Pnma", "share_of_atoms": 0.571, "formation_energy_eV_per_atom": -0.413, "structure_is_from": "the Materials Project"}, {"formula": "TbZn5", "space_group": "P6/mmm", "share_of_atoms": 0.429, "formation_energy_eV_per_atom": -0.351, "structure_is_by_analogy": true}], "energy_above_that_mixture_meV_per_atom": -2}, "notes_on_the_results": {"notes": ["The relaxed crystal is itself among the listed phases, one from the Materials Project, and the Materials Project or the COD lists a sample in its space group.", "No lower state came from starting with parallel spins."]}, "run_times": {"relaxation_and_ground_state": ["The learned potential PET-OMat, first guess at the structure, which DFT may not use (14 atoms): 15 s on 4 vCPUs (AMD EPYC).", "Our DFT code, r²SCAN single point, 4 runs (14 atoms): from 12 s (135 k-points, light settings) to 29 s (135 k-points, spin-polarised, light settings) on 4 vCPUs (AMD EPYC), summing to 91 s.", "Our DFT code, r²SCAN single point (14 atoms, 400 k-points): 12 s on 16 vCPUs (AMD EPYC).", "Our DFT code, r²SCAN relaxation, 2 runs (14 atoms): 13 s (144 k-points, 6 steps) and 22 s (400 k-points, 5 steps) on 16 vCPUs (AMD EPYC).", "Our DFT code, r²SCAN single point with band energies (14 atoms, 189 k-points, bands at 161 k-points): 20 s on 16 vCPUs (AMD EPYC).", "Together these used 25 vCPU-minutes."]}}